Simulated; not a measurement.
{"formula": "SrMg2S3", "space_group": "P-3m1", "property": "point defect", "of": {"defect": "interstitial S"}, "method": {"name": "HSE06 supercell at one k-point, with the atoms held where r²SCAN left them after a search in PBEsol, and corrected for its size", "program": "VASP 6.6.1, with our DFT code for the band gap and the permittivities, and pydefect 0.10.1 for the correction"}, "notes": ["Charges from +2 to −2 were calculated, in a supercell of 54 atoms whose images lie 11.6 Å apart. There, at one mean-value k-point, away from Γ, VASP relaxed 16 defect structures with PBEsol, and then, with r²SCAN, the best at each charge that the defect held. A relaxation stops, often at its first step in the second functional, once it is predicted to gain under 4 meV more in the first or 8 meV in the second, and that gain is counted. One that runs out of steps may have up to 50 meV left. The size correction (after Kumagai and Oba) uses a static permittivity of 13.7 to 15.2 by axis.", "Each charge's spin was chosen at a k-point that splits degenerate levels, and in PBEsol unless another came close there, so a higher one may be the true one. Only its likeliest places were calculated, so a lower one may have been missed. Only the nearest neighbours are listed, so longer bonds may be left out.", "The remaining notes are on the crystal's structure and ground state.", "The gap in r²SCAN is typically 20 to 30% too narrow, by our tests."], "caution": "Some of these results are doubtful; see the notes after them.", "values": {"host_band_gap_eV": 3.54, "stable_charges": [2, 1, 0], "transition_levels": [{"charges": "+2/+1", "above_valence_band_eV": 0.13, "below_conduction_band_eV": 3.41}, {"charges": "+1/0", "above_valence_band_eV": 0.35, "below_conduction_band_eV": 3.19}]}, "structure": {"cell": {"a": 3.875, "c": 9.542}, "sites": [["Sr", "1a", 0, 0, 0], ["Mg", "2d", "1/3", "2/3", 0.3461], ["S", "1b", 0, 0, 0.5], ["S", "2d", "1/3", "2/3", 0.8029]], "relaxed_in": "r²SCAN", "starting_structure": "a calculated one from the Open Quantum Materials Database"}, "ground_state": {"method": "r²SCAN", "program": "our DFT code", "energy_above_hull_meV_per_atom": 76, "magnetic_order": "none"}, "notes_on_the_results": {"notes": ["VASP then ran HSE06 on three of the defect's structures and on the perfect cell, with the atoms held. Those are the states that were stable in r²SCAN or might become so, and the hybrid hasn't tested any other charge. The valence-band top is the perfect cell's highest level, moved by r²SCAN's step from its k-point to the true top, and the gap of 3.5 eV is HSE06's by our DFT code.", "As the Fermi level rises through the gap, the defect's charge goes from +2 to +1, then 0. (+2/+1) lies 0.13 eV above the valence-band top and 3.41 eV below the conduction-band bottom. (+1/0) lies 0.35 eV above the valence-band top and 3.19 eV below the conduction-band bottom. No negative state was found to be stable in the gap.", "Counting from the valence-band top, the study from r²SCAN's energies, in the same gap, has (+2/+1) at 0.06 eV; (+1/0) at 0.54 eV.", "At a charge of 0, it has 1 S at 2.01 Å and 3 Mg at 2.44 Å, and one S atom has moved 1.0 Å away from it. At a charge of +1, with one unpaired electron and 84% of the atoms' spin on four S, it has 1 S at 1.99 Å, and one S atom has moved 1.0 Å away from it. At a charge of +2, it has 3 S at 2.11 to 2.55 Å and 1 Mg at 2.37 Å, and one Mg atom has moved 0.9 Å away from it.", "That near the valence-band top, and at so high a charge, (+2/+1) may not lie in the gap at all, given the error of the correction for the cell's size.", "The charge +1 is stable by only 0.11 eV, which is within this method's error, so it may not be stable at all. HSE06 often makes so wide a gap too narrow, by a few tenths of an eV or, in the widest, by over 2 eV, so levels may lie further from one edge or both than is given, and one just inside the true gap may be missed."], "on_the_method": {"known_error": "This sort of defect wasn't checked systematically, but donors' levels deeper than 0.1 eV were 0.3 eV from measured ones on average, and anion vacancies' 0.5 eV."}}, "run_times": {"this_property": ["Our DFT code, r²SCAN single point (6 atoms, 72 k-points): 7 s on 4 vCPUs (Intel Xeon).", "Our DFT code, HSE06 single point with band energies (6 atoms, 50 k-points, bands at 2 k-points): 9 s on 16 vCPUs (AMD EPYC).", "Our DFT code, r²SCAN single point with band energies (6 atoms, 144 k-points, bands at 4 k-points): 8 s on 4 vCPUs (Intel Xeon).", "Our DFT code, r²SCAN DFPT Γ-point phonons, permittivity and Born charges with their ground state (6 atoms, 72 k-points, further k-points of its own for the field's response): 21 s on 4 vCPUs (Intel Xeon).", "pydefect, finite-size charge corrections, 17 runs: 1 to 4 s each on 4 vCPUs (AMD EPYC), summing to 44 s.", "Its runs, timed or not, include those on the perfect crystal, and the semilocal search for the defect's structures."]}}